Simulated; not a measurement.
{"formula": "TmTc2", "space_group": "P6_3/mmc", "property": "electric field gradients and quadrupole couplings", "method": {"name": "r²SCAN", "program": "our DFT code", "known_error": "In our tests on 74 crystals, 83 quadrupole couplings of various elements lay typically 10% from the measured ones, and within 25% four times in five, though small ones can be far off."}, "notes": ["The gradients are for atoms at rest. Vzz is the tensor's principal value of largest size. A coupling is the size of eQVzz/h, for the isotope's tabulated quadrupole moment Q (Stone, IAEA, INDC(NDS)-0833, 2021). A site's number counts its element's sites in the structure's order.", "In our tests on five metals of lanthanides with 4f in the core, each relaxed in both codes, our DFT code's and VASP's gradients at atoms other than the lanthanide and Pt differed by up to a quarter, and small ones and their asymmetries by more.", "Any hyperfine field from the 4f moments of Tm is left out.", "The remaining notes are on the crystal's structure and ground state.", "Tm is calculated as trivalent, with its 4f electrons held in the core, so their moment and levels are left out. Its PAW file is pslibrary's, regenerated with an added f projector that was set by agreement with VASP."], "caution": "Some of these results are doubtful; see the notes after them.", "values": {"sites": {"Tm": {"Vzz_1e21_V_per_m2": null}, "Tc1": {"Vzz_1e21_V_per_m2": -8.02, "asymmetry": 0.0, "Vzz_axis": "along c", "isotope": "99Tc", "quadrupole_coupling_size_MHz": 25.0, "highest_NQR_line_MHz": 4.17}, "Tc2": {"Vzz_1e21_V_per_m2": -2.49, "asymmetry": 0.93, "Vzz_axis": "at right angles to c", "isotope": "99Tc", "quadrupole_coupling_size_MHz": 7.76, "highest_NQR_line_MHz": 1.2}}}, "structure": {"cell": {"a": 5.306, "c": 8.769}, "sites": [["Tm", "4f", "1/3", "2/3", 0.0626], ["Tc", "2a", 0, 0, 0], ["Tc", "6h", 0.8284, 0.6568, 0.25]], "relaxed_in": "r²SCAN", "starting_structure": "a calculated one from the Materials Project"}, "ground_state": {"method": "r²SCAN", "program": "our DFT code", "energy_above_hull_meV_per_atom": 0, "magnetic_order_without_4f_moments": "none"}, "notes_on_the_results": {"notes": ["In 10²¹ V/m², Vzz comes out as +0.85 (asymmetry 0.00) at Tm. That isn't given as a value, since the 4f electrons are frozen as a round shell, which leaves out their own gradient.", "At Tc2, a coarser mesh of k-points changes the gradient by 22%.", "By Löwdin's projections, Tc1's d orbitals hold 6.13 electrons, and dxy + dx²−y² − (dxz + dyz)/2 − dz² is +0.14, with z along the axis of Vzz; Tc2's d orbitals hold 6.12 electrons, and dxy + dx²−y² − (dxz + dyz)/2 − dz² is +0.16, with z along the axis of Vzz. These counts move charge from anions to cations, so they compare only between sites with like neighbours, and to about 0.03 electron. A positive imbalance makes Vzz more positive, but uneven p orbitals, which aren't counted, often outweigh it.", "Where the asymmetry is near 1, Vzz's sign and axis say little."]}, "run_times": {"this_property": ["Our DFT code, r²SCAN single point with electric field gradients (12 atoms, 1,152 k-points): 10 s on 16 vCPUs (AMD EPYC).", "Our DFT code, r²SCAN single point with electric field gradients (12 atoms, 600 k-points): 20 s on 4 vCPUs (AMD EPYC).", "Our DFT code, r²SCAN single point (12 atoms, 600 k-points): 29 s on 4 vCPUs (AMD EPYC).", "Together these used 5.9 vCPU-minutes."]}}